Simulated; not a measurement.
{"formula": "BaPr2Sc2O7", "space_group": "P4_2/mnm", "property": "point defect", "of": {"defect": "interstitial H"}, "method": {"name": "HSE06 supercell at one k-point, with the atoms held where r²SCAN left them after a search in PBEsol, and corrected for its size", "program": "VASP 6.6.1, with our DFT code for the band gap and the permittivities, and pydefect 0.10.1 for the correction", "known_error": "Hydrogen's levels were 0.09 eV from measured ones on average in eight semiconductors, though in wide gaps it came out deep where a shallow state is also seen."}, "notes": ["Charges from +1 to −1 were calculated, in a supercell of 192 atoms whose images lie 11.6 Å apart. There, at one mean-value k-point, away from Γ, VASP relaxed eleven defect structures with PBEsol, and then, with r²SCAN, the best at each charge that the defect held. A relaxation stops, often at its first step in the second functional, once it is predicted to gain under 4 meV more in the first or 8 meV in the second, and that gain is counted. One that runs out of steps may have up to 50 meV left. The size correction (after Kumagai and Oba) uses a static permittivity of 21.", "Only its likeliest places were calculated, so a lower one may have been missed. Only the nearest neighbours are listed, so longer bonds may be left out.", "The remaining notes are on the crystal's structure and ground state.", "Pr is calculated as trivalent, with its 4f electrons held in the core, so their moment and levels are left out. Its PAW file is pslibrary's, regenerated with an added f projector that was set by agreement with VASP.", "Pr's filled 4f level can really lie above the anions' bands, and narrow the gap greatly.", "The gap in r²SCAN is usually too narrow, unless a real 4f level lies inside it."], "caution": "Some of these results are doubtful; see the notes after them.", "structure": {"cell": {"a": 5.812, "c": 20.51}, "sites": [["Ba", "4f", 0.2408, 0.2408, 0], ["Pr", "8j", 0.2278, 0.2278, 0.1836], ["Sc", "8j", 0.2436, 0.2436, 0.3996], ["O", "4e", 0, 0, 0.0939], ["O", "4e", 0, 0, 0.3736], ["O", "4g", 0.283, 0.717, 0], ["O", "8h", 0, 0.5, 0.1116], ["O", "8j", 0.3087, 0.3087, 0.2918]], "relaxed_in": "r²SCAN", "starting_structure": "a calculated one from the Materials Project"}, "values": {"host_band_gap_eV": 5.18, "stable_charges": null, "transition_levels": [{"charges": "+1/-1", "above_valence_band_eV": null, "below_conduction_band_eV": null}]}, "ground_state": {"method": "r²SCAN", "program": "our DFT code", "energy_above_hull_meV_per_atom": 0, "magnetic_order_without_4f_moments": "none"}, "notes_on_the_results": {"notes": ["VASP then ran HSE06 on two of the defect's structures and on the perfect cell, with the atoms held. Those are the states that were stable in r²SCAN or might become so, and the hybrid hasn't tested any other charge. The valence-band top is the perfect cell's highest level, moved by r²SCAN's step from its k-point to the true top, and the gap of 5.2 eV is HSE06's by our DFT code. The 4f electrons of Pr are held in the core, so any band edge, level or trapping that they would bring is left out.", "As the Fermi level rises through the gap, the defect's charge seems to go from +1 to −1. (+1/−1) isn't settled: at a charge of 0, the search for a trapped electron found only one that has at most a quarter of its orbital on any one atom, and whose depth this method can't give. Whatever that state's energy, the charges +1 and −1 cross 3.31 eV above the valence-band top and 1.86 eV below the conduction-band bottom, so the donor level is at least that deep. The charge of −1 may not be stable at all, since the state at a charge of 0 may lie lower.", "Counting from the valence-band top, the study from r²SCAN's energies, in the same gap, has (+1/−1) unsettled at 3.20 eV.", "At a charge of +1, it has 1 O at 0.99 Å. At a charge of −1, it has 4 Pr at 2.37 Å and 6 O at 2.50 to 2.80 Å.", "HSE06 often makes so wide a gap too narrow, by a few tenths of an eV or, in the widest, by over 2 eV, so levels may lie further from one edge or both than is given, and one just inside the true gap may be missed."]}, "run_times": {"this_property": ["Our DFT code, r²SCAN single point (48 atoms, 16 k-points): 26 s on 4 vCPUs (AMD EPYC).", "Our DFT code, HSE06 single point with band energies (48 atoms, 16 k-points, bands at 1 k-point): 3.0 min on 32 vCPUs (Intel Xeon).", "Our DFT code, r²SCAN single point with band energies (48 atoms, 36 k-points, bands at 4 k-points): 16 s on 16 vCPUs (AMD EPYC).", "Our DFT code, r²SCAN DFPT Γ-point phonons, permittivity and Born charges with their ground state (48 atoms, 16 k-points, 16-point k-mesh for the field's response in a reduced basis): 40 min on 16 vCPUs (AMD EPYC).", "pydefect, finite-size charge corrections, 17 runs: 2 to 5 s each on 4 vCPUs, summing to 62 s.", "Its runs, timed or not, include those on the perfect crystal, and the semilocal search for the defect's structures."]}}